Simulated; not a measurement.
{"formula": "In2Te5", "space_group": "Cc", "property": "core-level shift in X-ray photoemission", "of": {"line": "In 3d", "reference": "indium, in space group 139"}, "method": {"name": "r²SCAN without spin–orbit coupling, with a core electron taken out of one atom in a supercell of 42 atoms, and the valence electrons relaxed (ΔSCF). Our own script subtracts the reference crystal's result", "program": "VASP 6.6.1, with our DFT code and pydefect 0.10.1 for a charged supercell's images", "known_error": "In our tests on 31 lines of mostly covalent crystals with a gap and no oxygen or halogen, it missed the measured shifts by 0.3 eV on average, usually too high, and by about 0.9 in diamond, AlN and ZnS, while in ionic oxides most shifts were about 1 eV too high."}, "notes": ["The hole leaves the supercell charged. The screening part includes a correction of +0.15 eV for its periodic images, with the electrons' permittivity of 9.5 to 15.5 that our DFT code gives in r²SCAN.", "Counted from the valence band's top, as the known error's measurements of such crystals are too, a shift tells as much of that top as of the atom's charge. Counted from the Fermi level, as most spectra are, the line would lie higher by up to that top's real distance from the conduction band. The top is r²SCAN's, whose error differs between kinds of state, so a small shift between two crystals with unlike tops may be the functional's.", "If the valence band's top is mainly of the p states of Te, spin–orbit coupling would raise it, and the shift with it, by tenths of an eV.", "The sites of In are numbered as the structure lists them, and a value without a site is the mean over its atoms.", "A positive shift is a higher binding energy than the reference's. The initial-state part is from the level's depth in the ground state, and the screening part is positive where the hole is screened less well than in the reference. Satellites, vibrations and surfaces are left out.", "The level's depth is from the crystal's own cell, and the screening part from two runs of the supercell with the same settings, with the hole and without. There the hole's atom is a species of its own, and the others may have softer PAW files.", "The reference was calculated at its measured structure.", "The remaining notes are on the crystal's structure and ground state.", "Without spin–orbit coupling, a narrow gap in r²SCAN+rVV10 of a compound of Sb, Te, Hg or Tl can be too wide as well as too narrow."], "values": {"binding_energy_from_the_valence_band_top_eV": 444.28, "binding_energy_shift_eV": 0.38, "initial_state_part_eV": -0.16, "screening_part_eV": 0.55, "binding_energy_from_the_valence_band_top_by_site_eV": {"In1": 444.26, "In2": 444.31}, "binding_energy_shift_by_site_eV": {"In1": 0.36, "In2": 0.41}, "initial_state_part_by_site_eV": {"In1": -0.17, "In2": -0.15}, "screening_part_by_site_eV": {"In1": 0.54, "In2": 0.56}, "counted_from": "the valence band's top", "reference_counted_from": "the Fermi level"}, "structure": {"cell": {"a": 4.333, "b": 16.617, "c": 13.64, "beta": 91.17}, "sites": [["In", "4a", 0, 0.0026, 0], ["In", "4a", 0.0111, 0.3845, 0.1692], ["Te", "4a", 0.0116, 0.0102, 0.7115], ["Te", "4a", 0.024, 0.3065, 0.5897], ["Te", "4a", 0.4674, 0.3408, 0.4366], ["Te", "4a", 0.4879, 0.2701, 0.7404], ["Te", "4a", 0.4957, 0.1026, 0.458]], "relaxed_in": "r²SCAN+rVV10", "starting_structure": "a calculated one from the Materials Project"}, "ground_state": {"method": "r²SCAN+rVV10", "program": "our DFT code", "energy_above_hull_meV_per_atom": 0, "magnetic_order": "none"}, "run_times": {"this_property": ["Our DFT code, r²SCAN DFPT permittivity and Born charges with their ground state (14 atoms, 45 k-points, 135-point k-mesh for the density and further k-points of its own for the field's response): 5.8 min on 16 vCPUs (AMD EPYC).", "pydefect, image-charge correction: 2 s on 4 vCPUs (AMD EPYC).", "Its runs, timed or not, include those on its reference."]}}